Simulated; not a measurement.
{"property": "adsorption energy", "adsorbate": "C4F8", "adsorbate_name": "octafluorocyclobutane", "adsorbate_formula": "C4F8", "surface": "bare CoSi₂(111), ending in a Si–Co–Si trilayer", "series": ["Adsorption of the fluorocarbons on bare CoSi₂(111), ending in a Si–Co–Si trilayer, changing the carbon frame", "Adsorption of C4F8 on bare silicides and aluminides, changing the compound"], "definition": "The energy of the slab with one adsorbate, less those of the relaxed clean slab and the free adsorbate, so that a negative one means binding. It has no zero-point, thermal or spin–orbit term.", "method": "Plane-wave PAW DFT, with a dipole correction and Gaussian smearing of 0.2 eV, extrapolated to none. r²SCAN+rVV10 relaxed the slabs at a cutoff of 570 eV with a shifted 3×3 mesh. rev-vdW-DF2 and vdW-DF2 each relaxed the lowest structure and its references again, with no search of its own (so a looser form may be lower in it) and with the slab scaled to its own lattice, at 510 eV (570 for vdW-DF2). The free adsorbate is in a box, at Γ with 0.01 eV of smearing, relaxed from a conformer that the learned potential OrbMol chose. The DFT code's cutoffs are the middle of a smooth edge, and its single points have its search for lower electronic states. The slab's runs have no spin.", "slab": "The slab was cut from the bulk crystal, with 3 Si–Co–Si trilayers. The lowest is held at the bulk's places. Its cell has 54 Si and 27 Co, and one adsorbate on one side, which is 0.91 per nm².", "search": "The learned potential PET-MAD with D3 and another learned potential proposed poses from 240 starts and 48 further moves. DFT took a few steps in 10 trials, and went on to relax 4. The search was for the whole molecule, and didn't look for its reactions, whose products may lie much lower. Starts were put in contact, so a barrier may lie between the gas and a structure here.", "known_errors": "This sort of face wasn't checked against measurements. On others r²SCAN+rVV10 mostly bound small adsorbates too strongly, with mean errors of 23% for atoms, radicals and CO on bare metals, 31% for other molecules there and 41% on bare conducting compounds. Against the RPA on its own structures, on Cu, Ru, Mo and TiN, r²SCAN+rVV10 bound molecules more strongly by 0.42 eV on average (44%, in 38 cases), and atoms and radicals by 0.45 eV (12%, in 17). rev-vdW-DF2 did so by 21% and 13%. In 70 random cases, two searches that were at least as thorough as this one differed by over 0.05 eV in five (by up to 1.2 eV, or about 50%), and in a sixth only one of them found a minimum with the molecule whole. So a lower structure is missed in a few per cent or more. In 25 cases, 1.3 to 2 times the area moved the energy by 0.02 eV on average (1%), and 0.19 at most. On ten metallic faces two more held layers moved CO's and O's energies by 0.06 eV on average (2%), and by 0.13 at most.", "adsorption_energy_eV": {"r²SCAN+rVV10": -0.33, "rev-vdW-DF2": -0.27, "vdW-DF2": -0.31}, "agreement": "The 3 functionals agree on the sign. They span 0.06 eV, or 18% of r²SCAN+rVV10's value.", "in_r²SCAN+rVV10": {"geometry": {"about": "A bond here is a distance within 0.4 Å of the sum of two covalent radii, or 0.3 Å with H.", "binding": "No atom of it is within bonding distance of the surface, and it has no ordinary hydrogen bond.", "pair_that_comes_nearest_to_a_bond_ang": {"adsorbate F to surface Si": 3.47}, "height_of_its_lowest_F_over_the_outermost_Si_ang": 2.86, "largest_move_in_the_slab_but_for_H_ang": {"Si": 0.02}, "shortest_distance_to_its_periodic_images_ang": 7.18}, "parts_of_the_energy_eV": {"straining_the_slab": 0.0, "straining_the_adsorbate": 0.0, "joining_the_two_in_those_shapes": -0.33}, "rVV10's_term_within_the_whole_eV": -0.28, "bader_charges_e": {"net_on_the_adsorbate's_atoms": -0.06}, "dipole_of_the_free_adsorbate_debye": 0.0, "work_function_clean_and_covered_eV": [5.33, 5.24], "structure": {"about": "In Å, from the slab's nearest atom, with z along the outward normal.", "cell_ang": [[11.259, 0.0, 0.0], [-5.629, 9.75, 0.0], [0.0, 0.0, 29.0]], "adsorbate": ["F -0.32 -0.16 5.52", "C 0.13 0.09 4.28", "F -0.72 -0.39 3.37", "C 1.63 -0.32 4.10", "F 2.13 -1.11 5.05", "F 1.87 -0.85 2.89", "C 2.05 1.19 4.18", "F 2.82 1.64 3.20", "F 2.58 1.50 5.37", "C 0.53 1.60 4.10", "F 0.10 2.43 5.04", "F 0.20 2.07 2.89"], "nearest_atoms_of_the_slab": ["Si 0.00 0.00 0.00", "Si 1.88 3.25 0.02", "Si 3.75 0.00 0.02", "Si -1.88 3.25 0.03", "Si 1.88 -3.25 0.03", "Co 1.88 1.08 -0.65", "Co 0.00 4.33 -0.63", "Co 0.00 -2.17 -0.64", "Co -1.88 1.08 -0.64", "Co 3.76 -2.17 -0.63"]}}, "as_the_other_functionals_relaxed_it": {"rev-vdW-DF2": {"lattice_longer_by_percent": 0.8, "distance_from_its_F_to_Si_ang": 3.52}, "vdW-DF2": {"lattice_longer_by_percent": 3.1, "distance_from_its_F_to_Si_ang": 3.51}}, "orbital_levels_from_the_vacuum_eV": {"about": "An empty level within 1.2 eV of the vacuum is left out.", "r²SCAN+rVV10": {"free_adsorbate": {"highest_filled": -8.22, "lowest_empty": -1.9}}}, "runs_below": "They are those on the slab with its adsorbate, and any that ran out of memory. The references' had like inputs, and are left out with their warnings. The first steps were stopped after six on purpose, which the DFT code can call a failure.", "run_times": ["relaxations with a learned potential, and not DFT (93 atoms): 32 s on one shared H100.", "search for poses with the learned potential PET-MAD-S 1.6.0 and D3 (93 atoms): 1,733 s on 16 vCPUs (AMD EPYC).", "r²SCAN+rVV10 first steps from several poses in the DFT code, 3 runs (93 atoms): 1,184 to 1,262 s each on 8 vCPUs (AMD EPYC, Intel Xeon).", "r²SCAN+rVV10 relaxation, 4 runs (93 atoms): 133 to 945 s each on 8 vCPUs (AMD EPYC, Intel Xeon).", "r²SCAN+rVV10 single point, 3 runs (93 atoms): 325 to 1,029 s each on 8 vCPUs (AMD EPYC, Intel Xeon).", "rev-vdW-DF2 relaxation (93 atoms): 650 s on 8 vCPUs (AMD EPYC).", "rev-vdW-DF2 single point (93 atoms): 119 s on 8 vCPUs (AMD EPYC).", "vdW-DF2 relaxation (93 atoms): 1,097 s on 8 vCPUs (Intel Xeon).", "vdW-DF2 single point (93 atoms): 112 s on 8 vCPUs (AMD EPYC)."]}